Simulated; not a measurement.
{"formula": "Na4SnSe4", "space_group": "P-42_1c", "property": "refractive index and optical absorption", "method": {"name": "r²SCAN+rVV10 by independent particles, moved to HSE06's gap, without excitons, local fields, phonons or spin–orbit coupling", "program": "dft", "known_error": "In our tests on 54 crystals with direct gaps over 1.2 eV, it missed the refractive index measured below the gap by 3% on average, while Abbe numbers were about a quarter too high, and absorption near the edge was often only half the measured."}, "notes": ["The onsets share the error of HSE06's gap. In our tests on 150 semiconductors to which it gave 1 to 4 eV, HSE06 missed the measured gap by 0.3 eV on average, and was up to about 1 eV too narrow in ionic ones.", "The remaining notes are on the crystal's structure and ground state.", "The gap in r²SCAN+rVV10 is typically 20 to 30% too narrow, by our tests."], "structure": {"cell": {"a": 8.089, "c": 7.264}, "sites": [["Na", "8e", 0.0917, 0.3042, 0.4713], ["Sn", "2a", 0, 0, 0], ["Se", "8e", 0.0983, 0.7565, 0.8083]], "relaxed_in": "r²SCAN+rVV10", "starting_structure": "a calculated one from the Materials Project"}, "values": {"refractive_index_at_long_wavelengths": 2.18, "electronic_permittivity": 4.76, "refractive_index_at_589_nm": 2.34, "refractive_index_at_589_nm_by_polarisation": {"across c": 2.33, "along c": 2.35}, "birefringence_at_long_wavelengths": 0.003, "birefringence_at_589_nm": 0.017, "abbe_number": null, "onset_of_direct_absorption_at_1_per_μm_eV": 2.67, "onset_above_band_gap_eV": 0.2, "onset_of_direct_absorption_at_10_per_μm_eV": 3.22, "direct_absorption_at_589_nm_per_μm": 0, "efficiency_of_an_ideal_solar_cell_0.5_μm_thick_by_direct_absorption_percent": 9.9}, "ground_state": {"method": "r²SCAN+rVV10", "program": "dft", "energy_above_hull_meV_per_atom": 0, "magnetic_order": "none"}, "notes_on_the_results": {"notes": ["Every transition is moved up by 0.49 eV, which makes the least direct gap 2.47 eV, as in HSE06. That is also its band gap.", "The transition across r²SCAN+rVV10's least direct gap, at Γ, is allowed: its Kane energy 2|p|²/m is 1.31 eV, as a mean over polarisations (2.0 across c and 0.00 along c). That is summed over the 2 transitions within about 0.03 eV of the lowest.", "Some polarisation reaches 1 per μm at 2.57 eV, and at 2.75 eV all of them do, a spread of 0.18 eV. By axis, it is first reached at 2.57 eV across c and 2.75 eV along c.", "Up to 9 eV, the mean ε₂, smoothed, has peaks of 3.8 at 3.7 eV, 7.5 at 6.1 eV and 6.4 at 7.0 eV.", "The mean index rises by 0.1770 from 656 to 486 nm, for an Abbe number of 7.6, which doesn't count, since the crystal absorbs at or near those wavelengths.", "Sunlight (AM1.5G) offers 6.5 mA/cm² above the band gap of 2.47 eV, of which a film 500 nm thick on a mirror, with no reflection at its front, absorbs 4.9. With only the radiative loss of a perfect absorber with that gap, a film's efficiency would be 9.9%."]}, "run_times": {"this_property": ["HSE06 single point with band energies (18 atoms, 36 k-points, bands at 3 k-points): 70 s on 16 vCPUs (AMD EPYC).", "r²SCAN+rVV10 single point with independent-particle optics, 2 runs (18 atoms, 36 k-points): 43 s (1 k-point for the optics, 33 empty bands) and 9.6 min (86 empty bands) on 4 vCPUs (AMD EPYC).", "Together these used 60 vCPU-minutes."]}}